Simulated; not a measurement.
{"formula": "Ti4SiC2Sb", "space_group": "P-6m2", "property": "Mössbauer parameters", "of": {"nucleus": "121Sb"}, "method": {"name": "r²SCAN", "program": "dft", "known_error": "In our tests its isomer shifts missed 16 measured ones by 0.5 mm/s on average, and its quadrupole couplings missed 83 measured ones of various elements, three of them Sb's, by 10% in the median."}, "notes": ["The parameters are for atoms at rest. Velocities are for the γ ray of 37.13 keV. The coupling is eQVzz, for the ground level's tabulated quadrupole moment Q of −543 mb (Stone, IAEA, INDC(NDS)-0833, 2021).", "The isomer shift is against InSb, from the density at the nucleus by a straight line that is fitted to the measured shifts of 16 sites. In our tests that line put InSb itself at +0.47 mm/s, and not at zero. How well it ranks similar crystals hasn't been tested.", "Spin–orbit coupling is left out, which can move the gradients at and beside Sb. In our tests it moved some heavy elements' by next to nothing, and Bi's in Bi₂Se₃ by over half."], "values": {"sites": {"Sb": {"isomer_shift_mm_per_s": -0.04, "quadrupole_coupling_mm_per_s": 11.6, "Vzz_1e21_V_per_m2": -26.5, "asymmetry": 0, "Vzz_axis": "along c"}}}, "structure": {"cell": {"a": 3.141, "c": 12.996}, "sites": [["Ti", "2g", 0, 0, 0.3276], ["Ti", "2h", "1/3", "2/3", 0.1528], ["Si", "1a", 0, 0, 0], ["C", "2i", "2/3", "1/3", 0.2419], ["Sb", "1d", "1/3", "2/3", 0.5]], "relaxed_in": "r²SCAN", "starting_structure": "a calculated one from the Open Quantum Materials Database"}, "ground_state": {"method": "r²SCAN", "program": "dft", "energy_above_hull_meV_per_atom": 49, "magnetic_order": "none"}, "notes_on_the_results": {"notes": ["By Löwdin's projections, Sb's valence shell holds 1.63 s and 3.58 p electrons, of which the p orbital along the axis of Vzz holds 1.40 electrons, and the two across it 1.09 each on average. These counts move charge from anions to cations, so they compare only between sites with like neighbours, and to about 0.03 electron. In our tests such counts followed large changes of a gradient, but not always those of about 10%. In a few test crystals an s electron was worth about −19 mm/s of shift, and a p electron +1."]}, "run_times": {"this_property": ["r²SCAN single point with electric field gradients (8 atoms, 4,732 k-points): 15 s on 16 vCPUs (AMD EPYC).", "r²SCAN single point with electric field gradients (8 atoms, 2,000 k-points): 22 s on 4 vCPUs (AMD EPYC).", "r²SCAN single point (8 atoms, 1,024 k-points): 21 s on 4 vCPUs (AMD EPYC).", "Together these used 6.9 vCPU-minutes."]}}